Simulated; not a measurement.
{"formula": "NbCo5Ga4", "space_group": "P4/mmm", "property": "magnetocrystalline anisotropy and orbital moments", "method": {"name": "r²SCAN with spin–orbit coupling, in the projected form, by second variation, summed by tetrahedra", "program": "dft", "known_error": "On 20 ferromagnetic metals in our tests, given their measured structures and orders, it had the measured easy direction for 16 and the anisotropy constant within a factor of two for 10, but another order can reverse its sign. r²SCAN has no unique form for spins that can tilt. On 60 random magnets with small cells, in the DFT code but with smearing, older PAW data and coarser k-meshes, the spin–orbit part in its multicollinear form, which we trust less, differed from the projected form's by a median of 21%, and had the other sign for 6. In the projected form, second variation came within 10% of self-consistent runs for 56 of the 58 of those that had both."}, "notes": ["The anisotropy is for 0 K, and includes the dipolar energy. We haven't tested the orbital moments against measurements.", "The remaining notes are on the crystal's structure and ground state.", "r²SCAN puts the magnetic metals Cr, Fe and Co too low in energy beside many of their compounds, so one that has been made can seem unstable, most of all where that element is among its competing phases.", "r²SCAN can give a metal moments that are too large, or that the real one lacks, and can choose the wrong order."], "caution": "The crystal's structure or ground state is in some doubt; see the notes after the results.", "structure": {"cell": {"a": 2.883, "c": 14.81}, "sites": [["Nb", "1a", 0, 0, 0], ["Co", "1d", 0.5, 0.5, 0.5], ["Co", "2h", 0.5, 0.5, 0.1157], ["Co", "2h", 0.5, 0.5, 0.3104], ["Ga", "2g", 0, 0, 0.2116], ["Ga", "2g", 0, 0, 0.4041]], "relaxed_in": "r²SCAN", "starting_structure": "a calculated one from the Alexandria database"}, "values": {"anisotropy_constant_MJ_per_m3": 0.24, "anisotropy_energy_meV_per_magnetic_atom": 0.036, "easy_axis": "a", "hard_axis": "c", "direction_is_clear_of_the_k_point_error": true, "orbital_moments_μB": {"spins along a": {"Co1": 0.037, "Co2": 0.06, "Co3": 0.036}, "spins along b": {"Co1": 0.039, "Co2": 0.054, "Co3": 0.034}}}, "ground_state": {"method": "r²SCAN", "program": "dft", "energy_above_hull_meV_per_atom": 67, "magnetic_order": "antiferromagnetic"}, "notes_on_the_results": {"notes": ["In the calculated order, spins are opposed in all of the Co1–Co3 pairs at 2.81 Å and in half of the Co1–Co1 pairs at 2.88 Å. An element's sites are numbered as they come in the structure. The real crystal's pattern can be another.", "Spin–orbit coupling is added to the collinear state by second variation. In r²SCAN the spin moments within atomic spheres are Co1 ±0.81, Co2 ±1.38, Co3 ±0.84 μB.", "The easiest direction is a. Spins along b cost 0.0363 meV per magnetic atom more, and along c, the hardest, 0.0410. The barrier between the first two is K = 0.237 MJ/m³, to within about 0.010 from the k-points and how they are summed. The order has less symmetry than the crystal, and this is for the domain whose spins are reversed by the shortest step along b and kept by that along a.", "In meV per magnetic atom, the energy along b less that along a is made of +0.0272 from spin–orbit coupling in second variation with smearing, −0.0022 from removing the smearing and +0.0114 from the dipolar fields between the atoms (without a sample's shape). Half the change in each element's spin–orbit energy is Nb −0.0108, Co +0.0448, Ga −0.0073. That splits what two elements cause together equally between them, and would add up to the first part if second order were exact.", "Orbital moments are means over a site's atoms, projected on orthogonalised (Löwdin) atomic orbitals, in second variation, and positive where parallel to the atom's spin.", "The dipolar part is summed over the spin density of the run without spin–orbit coupling. It leaves out each atom's field on itself, taking an atom to be all the points that lie nearest to it. With touching spheres as the atoms, it would be +0.0104 meV per magnetic atom, in place of +0.0114.", "In its projected form, r²SCAN sees the spin density only along the direction that is being tested, so a tilt of the spins away from that direction has no exchange field.", "The finest k-mesh has 1,440 points. The directions' energies are summed on it by tetrahedra, which have no smearing but converge more slowly with the k-mesh. The density, the spin and orbital moments and the elements' shares have a Gaussian smearing of 0.1 eV. The PAW data and the cutoff, of 561 eV, are the defaults of the DFT code.", "The remaining notes are on the crystal's structure and ground state.", "In its magnetic order, a distortion strains the crystal by up to 2.5%, which is averaged out in the structure that is given."]}, "run_times": {"this_property": ["r²SCAN single point (20 atoms, 180 k-points, spin-polarised): 46 s on 8 vCPUs (Intel Xeon).", "NumPy and SciPy, dipolar sum over the spin density: 11 s on 8 vCPUs (Intel Xeon).", "r²SCAN single point with force-theorem magnetic anisotropy, continued from the converged state, 2 runs (20 atoms, 180 k-points, spin-polarised): 2.6 min and 9.1 min (1,440-point k-mesh for the non-self-consistent bands) on 8 vCPUs (Intel Xeon).", "Together these used 1.7 vCPU-hours."]}}